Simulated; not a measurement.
{"formula": "Sr2CaWO6", "space_group": "C2/m", "property": "refractive index and optical absorption", "method": {"name": "r²SCAN by independent particles, moved to HSE06's gap, without excitons, local fields, phonons or spin–orbit coupling", "program": "dft", "known_error": "In our tests on 54 crystals with direct gaps over 1.2 eV, it missed the refractive index measured below the gap by 3% on average, while Abbe numbers were about a quarter too high, and absorption near the edge was often only half the measured."}, "notes": ["If p, d or f levels of W form a band edge, spin–orbit coupling mixes them, which can brighten a weak or forbidden transition, though not one that parity forbids, and can shrink the spread between polarisations.", "The onsets share the error of HSE06's gap. In our tests on 35 oxides of early transition metals to which it gave over 4 eV, HSE06's gap was always wider than the measured one, mostly an edge of absorption, by 1.0 eV on average.", "Coordinates of k are in the reciprocal axes of the conventional cell.", "The remaining notes are on the crystal's structure and ground state.", "In a wide-gap oxide of Ti, V, Nb, Ta, Mo or W, the gap in r²SCAN is typically 0 to 15% below the measured edge of absorption, by our tests."], "structure": {"cell": {"a": 9.969, "b": 5.79, "c": 5.857, "beta": 124.79}, "sites": [["Sr", "4i", 0.2473, 0, 0.7343], ["Ca", "2a", 0, 0, 0], ["W", "2d", 0, 0.5, 0.5], ["O", "4i", 0.2752, 0, 0.1858], ["O", "8j", 0.0503, 0.267, 0.3253]], "relaxed_in": "r²SCAN", "starting_structure": "a calculated one from the Alexandria database"}, "values": {"refractive_index_at_long_wavelengths": 2.01, "electronic_permittivity": 4.02, "refractive_index_at_589_nm": 2.06, "refractive_index_at_589_nm_by_polarisation": {"along b": 2.05, "at 13° from a": 2.06, "at 48° from c": 2.07}, "birefringence_at_long_wavelengths": 0.017, "birefringence_at_589_nm": 0.019, "abbe_number": 28, "onset_of_direct_absorption_at_1_per_μm_eV": 4.87, "onset_above_band_gap_eV": 0.33, "onset_of_direct_absorption_at_10_per_μm_eV": 5.04, "direct_absorption_at_589_nm_per_μm": 0, "efficiency_of_an_ideal_solar_cell_0.5_μm_thick_by_direct_absorption_percent": 0.0}, "ground_state": {"method": "r²SCAN", "program": "dft", "energy_above_hull_meV_per_atom": 10, "magnetic_order": "none"}, "notes_on_the_results": {"notes": ["Every transition is moved up by 1.03 eV, which makes the least direct gap 4.58 eV, as in HSE06. The band gap in HSE06 is 4.55 eV, and without phonons nothing is absorbed between the two.", "The transition across r²SCAN's least direct gap, at the zone-boundary point k = (1, 0, 0), is forbidden or nearly so: its Kane energy 2|p|²/m is under 0.01 eV. The first transition at that point whose mean Kane energy is 1 eV or more lies 0.41 eV higher.", "Some polarisation reaches 1 per μm at 4.83 eV, and at 4.94 eV all of them do, a spread of 0.11 eV. The first polarisation lies along b and the last at 58° from a, 90° apart.", "Up to 12 eV, the mean ε₂, smoothed by 0.1 eV, has peaks of 6.9 at 5.9 eV and 5.6 at 9.7 eV.", "The remaining notes are on the crystal's structure and ground state.", "The crystal lies 10 meV per atom above another structure of this formula, a measured one (COD 2104688) in space group P2_1/c."]}, "run_times": {"this_property": ["HSE06 single point with band energies (10 atoms, 48 k-points, bands at 5 k-points): 12 s on 16 vCPUs (AMD EPYC).", "r²SCAN single point with independent-particle optics (10 atoms, 5×5×5 k-mesh, 91 bands, k·p interpolation between the k-points): 56 s on 4 vCPUs (AMD EPYC).", "r²SCAN single point with independent-particle optics (10 atoms, 5×5×5 k-mesh, 1 k-point for the optics, 38 empty bands): 12 s on 4 vCPUs (AMD EPYC).", "Together these used 7.7 vCPU-minutes."]}}